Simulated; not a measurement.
{"formula": "HgCdO2", "space_group": "R-3m", "property": "surface energy and band edges", "of": {"face": "(1 0 -1 4)", "termination": "O, with HgCd at 1.07 Å beneath it as cut"}, "method": {"name": "r²SCAN on a slab, with HSE06 for the band edges that are marked so", "program": "dft", "known_error": "In our tests on ten faces, ionisation energies were on average 0.4 eV off in HSE06 and 0.8 in r²SCAN, and up to 1.1 and 1.7 too low (MgO), and seven faces' affinities 0.3 and 0.4 eV off on average, and up to 0.9 and 1.2; the surface energy is untested."}, "notes": ["The band edges are the crystal's own, and leave out the face's states in the gap.", "The cut breaks 15.5 Cd–O (2.31 Å) bonds per nm², for the two new faces together.", "The slab is bare and stoichiometric. A learned potential (PET-OMat) chose its cut and starting positions, from which r²SCAN relaxed it, with its middle held. A reconstruction may have been missed.", "The values leave out spin–orbit coupling.", "The remaining notes are on the crystal's structure and ground state.", "The gap of an oxide of Zn, Cd, In or tetravalent Sn in r²SCAN is often half the real one."], "values": {"surface_energy_J_per_m2": 0.91, "ionisation_energy_eV": 6.57, "electron_affinity_eV": 5.66, "ionisation_energy_hse06_eV": 7.31, "electron_affinity_hse06_eV": 5.39, "gap_at_face_eV": 0.36, "filled_surface_states_above_valence_top_eV": 0.54, "tensile_surface_stress_averaged_over_directions_N_per_m": 0.0, "outer_atoms_move_out_from_slab_middle_A": {"O": -0.2}}, "structure": {"cell": {"a": 3.49, "c": 18.682}, "sites": [["Hg", "3a", 0, 0, 0], ["Cd", "3b", 0, 0, 0.5], ["O", "6c", 0, 0, 0.1057]], "relaxed_in": "r²SCAN", "starting_structure": "a calculated one from the Materials Project", "slab": {"atoms": 32, "thickness_A": 20.3, "surface_cell": {"a": 3.49, "b": 7.42, "gamma": 90.0}}}, "ground_state": {"method": "r²SCAN", "program": "dft", "energy_above_hull_meV_per_atom": 0, "magnetic_order": "none"}, "run_times": {"this_property": ["The learned potential PET-OMat, first guess at the structure, which DFT may not use (4 atoms): 10 s on 4 vCPUs (AMD EPYC).", "The learned potential PET-OMat, screening and relaxations of candidate slabs, 3 runs (at most 128 atoms): from 47 s (1 face) to 3.3 min (12 faces) on 16 vCPUs (AMD EPYC), summing to 5.2 min.", "r²SCAN relaxation in a fixed cell, 6 runs (cell with vacuum): from 14 s (24 atoms, 21 k-points, 4 steps) to 26 s (40 atoms, 16 k-points, 2 steps) on 16 vCPUs (AMD EPYC), summing to 1.9 min.", "r²SCAN single point, 6 runs (cell with vacuum): from 12 s (20 atoms, 45 k-points) to 29 s (40 atoms, 25 k-points) on 16 vCPUs (AMD EPYC), summing to 1.8 min.", "r²SCAN single point, 6 runs: from 9 s (4 atoms, 500 k-points) to 23 s (24 atoms, 15 k-points, cell with vacuum) on 4 vCPUs (AMD EPYC), summing to 97 s.", "r²SCAN single point with band energies, 3 runs (cell with vacuum): from 23 s (28 atoms, 45 k-points, bands at 28 k-points) to 53 s (40 atoms, 25 k-points, bands at 20 k-points) on 16 vCPUs (AMD EPYC), summing to 1.8 min.", "r²SCAN single point with band energies, 2 runs (4 atoms, bands at 1 k-point): 5 s (256 k-points) and 6 s (432 k-points) on 4 vCPUs (AMD EPYC).", "HSE06 single point (4 atoms, 256 k-points): 8 s on 16 vCPUs (AMD EPYC).", "HSE06 single point, 3 runs (cell with vacuum): from 32 s (20 atoms, 15 k-points) to 48 s (24 atoms, 15 k-points) on 16 vCPUs (AMD EPYC), summing to 2.0 min.", "Together these used 3.6 vCPU-hours.", "These runs were for 3 cuts of its faces together."]}}